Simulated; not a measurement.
{"formula": "NiPd12Bi3", "space_group": "P4/mmm", "property": "magnetic ground state among collinear orders", "method": {"name": "r²SCAN", "program": "dft", "known_error": "On metals of V to Ni other than oxides and halides in our tests, it told rightly whether a magnet has a net moment or is an antiferromagnet in 82 of 96, made strong magnets' net moments 14% too large on average, and gave moments to 13 of 22 that have no magnetic order. Its competing phases and elements may have used any of our builds. Put on one zero, their energies agreed within 0.13 meV per atom in nine of ten, but about one magnetic run in fifty ended in another state."}, "notes": ["The moments are spins alone, and a site's is that within a sphere whose radius is about 0.4 of its atom's shortest bond.", "The values with spin–orbit coupling rest on a further run, with no atom moved and the spins started along c. All the others leave it out.", "Plain r²SCAN's moments in the antiferromagnetic metals that we tested were about right where the measured ones are large, but 1 to 2 μB too high where those are about 2 μB or less. Plain r²SCAN also gives moments, small or large, to many metals that have no magnetic order."], "caution": "Some of these results are doubtful; see the notes after them.", "values": {"magnetic_order": "antiferromagnetic", "kind_of_order_is_decided_in_this_method": true, "net_moment_μB_per_formula_unit": 0.0, "site_moments_μB": {"Ni": [1.23, -1.23]}, "with_spin_orbit": {"sizes_of_spin_moments_μB": {"Ni": 1.17}}, "without_it_on_the_same_k_points": {"sizes_of_spin_moments_μB": {"Ni": 1.2}}, "list_of_orders": [{"order": "the ground state's order (spins opposed in half of the Ni–Ni pairs at 4.05 Å and none at 16.09 Å)", "energy_meV_per_magnetic_atom": -19.8}, {"order": "spins opposed in half of the Ni–Ni pairs at 4.05 Å and all at 16.09 Å", "energy_meV_per_magnetic_atom": -19.6}, {"order": "spins opposed in none of the Ni–Ni pairs at 4.05 Å and all at 16.09 Å", "energy_meV_per_magnetic_atom": -0.4}, {"order": "parallel spins", "energy_meV_per_magnetic_atom": 0}, {"order": "spins opposed in all of the Ni–Ni pairs at 4.05 Å and all at 16.09 Å", "energy_meV_per_magnetic_atom": 6.4}]}, "structure": {"cell": {"a": 4.048, "c": 16.088}, "sites": [["Ni", "1a", 0, 0, 0], ["Pd", "1c", 0.5, 0.5, 0], ["Pd", "1d", 0.5, 0.5, 0.5], ["Pd", "2h", 0.5, 0.5, 0.2483], ["Pd", "4i", 0, 0.5, 0.1128], ["Pd", "4i", 0, 0.5, 0.3721], ["Bi", "1b", 0, 0, 0.5], ["Bi", "2g", 0, 0, 0.233]], "relaxed_in": "r²SCAN", "starting_structure": "a calculated one from the Alexandria database"}, "ground_state": {"method": "r²SCAN", "program": "dft", "energy_above_hull_meV_per_atom": 30}, "notes_on_the_results": {"notes": ["By their coarse meshes of k-points, the list's energies can be several meV off.", "Spins are opposed in half of the Ni–Ni pairs at 4.05 Å and in all at 5.72 Å. The spins form alternating (100) layers, 4.0 Å apart.", "This is the lowest state found from seven collinear starts. The list's distances and energies, per Ni, are from rougher runs with fewer k-points, on the structure relaxed from parallel spins. With the full k-points, and relaxed only where that promised a gain, this state lies 20 meV per Ni below parallel spins. Relaxing this order promised next to no gain, so its structure is the one to which the parallel start relaxed. The list leaves out further states, from +6.5 up."]}}